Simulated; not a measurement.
{"formula": "Fe2(C2O4)(HPO4)2·2H2O", "space_group": "P-1", "property": "effective masses", "method": {"name": "r²SCAN+U+rVV10 without spin–orbit coupling or phonons, as the bare bands' conductivity masses, averaged over each edge's carriers at 300 K", "program": "The DFT code and BoltzTraP2 26.3.1"}, "notes": ["A carrier's mass is the harmonic mean over directions.", "The distance to the next band is the least at one k-point, among the states within 0.1 eV of the edge.", "The moments are held in their order, which a real crystal may have lost at 300 K. Another order, even of nearly the same energy, can halve or double a heavy mass.", "Values are capped at 50 mₑ. A heavier mass is only rough, and the interpolation's noise can make it far too light.", "These masses can depend strongly on the U, and with the same U two codes differed by a quarter in one of our tests. Real carriers in such a crystal may hop as small polarons, which are left out.", "Coordinates of k are in the reciprocal axes of the conventional cell.", "The remaining notes are on the crystal's structure and ground state.", "In our tests on oxides, the gap in r²SCAN with a U missed measured ones by 0.5 eV on average, and was about as often too wide as too narrow.", "r²SCAN+U+rVV10 can choose the wrong magnetic order, or give one to a crystal that really has none."], "caution": "Some of these results are doubtful; see the notes after them.", "structure": {"cell": {"a": 4.989, "b": 7.555, "c": 7.571, "alpha": 96.14, "beta": 101.17, "gamma": 107.08}, "sites": [["Fe", "2i", 0.0369, 0.256, 0.2974], ["H", "2i", 0.2521, 0.0823, 0.607], ["H", "2i", 0.253, 0.4009, 0.9787], ["H", "2i", 0.4534, 0.9617, 0.671], ["C", "2i", 0.1251, 0.9735, 0.0533], ["P", "2i", 0.3564, 0.4553, 0.712], ["O", "2i", 0.2039, 0.8529, 0.9715], ["O", "2i", 0.2121, 0.6018, 0.6718], ["O", "2i", 0.2293, 0.0584, 0.2161], ["O", "2i", 0.229, 0.3375, 0.8521], ["O", "2i", 0.2529, 0.9545, 0.6183], ["O", "2i", 0.2973, 0.3077, 0.5418], ["O", "2i", 0.3174, 0.4509, 0.2065]], "relaxed_in": "r²SCAN+U+rVV10 (U = 2.5 eV on Fe)", "starting_structure": "a measured one from the Crystallography Open Database"}, "values": {"electron_mass_mₑ": "over 50", "electron_masses_by_direction_mₑ": {"along a": 35, "at 11° from the normal to the ac plane": "over 50", "normal to the ab plane": "over 50"}, "electron_mass_within_layers_mₑ": "over 50", "electron_density_of_states_mass_mₑ": 25, "effective_density_of_conduction_states_at_300_K_per_cm3": 3.2e+21, "conduction_bottom_at": "zone-boundary point k = (0.5, 0, −0.5)", "distance_to_the_next_conduction_band_of_its_spin_eV": 0.02, "hole_mass_mₑ": 20, "hole_masses_by_direction_mₑ": {"at 2° from [011]": 10, "at 26° from the normal to the bc plane": 29, "at 10° from [1−11]": "over 50"}, "hole_mass_within_layers_mₑ": 16, "hole_density_of_states_mass_mₑ": 20, "effective_density_of_valence_states_at_300_K_per_cm3": 2.2e+21, "valence_top_at": "zone-boundary point k = (0.5, 0, 0)", "distance_to_the_next_valence_band_of_its_spin_eV": 0.07}, "ground_state": {"method": "r²SCAN+U+rVV10", "program": "dft", "energy_above_hull_meV_per_atom": 31, "magnetic_order": "antiferromagnetic"}, "notes_on_the_results": {"notes": ["The conduction band comes within 0.02 eV of its bottom at the zone-boundary point k = (0.5, 0, 0) too.", "Electrons, whose edge lies at the zone-boundary point k = (0.5, 0, −0.5): 35.1 mₑ along a, 330 at 11° from the normal to the ac plane and 790 normal to the ab plane, with a harmonic mean of 91. Within the layers the mass runs from 35.1 mₑ along a to 520 at 9° from [111], with a harmonic mean of 66, or 41.2 with the heavier counted as 50. Their band comes within 0.02 eV of that edge at the zone-boundary point k = (0.5, 0, 0), where the gap counts as direct. Their density-of-states mass, with all bands and valleys, is 25.1 mₑ. At the edge's own wavevector, the next band of its spin lies 0.09 eV higher. Among the states within 0.1 eV of the edge, that vertical distance falls to about 0.02 eV.", "Holes, whose edge lies at the zone-boundary point k = (0.5, 0, 0): 10.4 mₑ at 2° from [011], 28.6 at 26° from the normal to the bc plane and 50 at 10° from [1−11], with a harmonic mean of 19.8. Within the layers the mass runs from 10.4 mₑ along [011] to 32.1 at 4° from the normal to the bc plane, with a harmonic mean of 15.7. Their density-of-states mass, with all bands and valleys, is 19.8 mₑ. At the edge's own wavevector, the next band of its spin lies 0.22 eV lower. Among the states within 0.1 eV of the edge, that vertical distance falls to about 0.07 eV.", "HSE06 puts the valence top near k = (0.04, 0.11, −0.35), so the holes' masses may differ from these."], "on_the_method": {"known_error": "We have no test on magnets or on bands as narrow as its electrons' and holes', whose masses depend strongly on the functional and the U, and whose real carriers often hop as small polarons."}}, "run_times": {"this_property": ["r²SCAN+U+rVV10 single point with band energies, 4 runs (26 atoms, 168 k-points, spin-polarised): from 81 s (bands at 109 k-points) to 2.0 min (bands at 320 k-points) on 16 vCPUs (AMD EPYC), summing to 6.6 min.", "BoltzTraP2, band interpolation and Boltzmann transport (26 atoms, 14 bands, 380 irreducible k-points): 8 s on 4 vCPUs (AMD EPYC).", "Together these used 1.8 vCPU-hours."]}}